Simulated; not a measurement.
{"formula": "La2NBr2F", "space_group": "Ibam", "property": "self-trapping of a carrier as a small polaron", "of": {"carrier": "electron"}, "method": {"name": "r²SCAN supercell at one k-point, searched from several distortions in PBEsol, with the carrier's self-interaction avoided by taking its energy from an orbital of the distorted, neutral cell and its forces from a run with a twentieth of it, and corrected for the cell's size", "program": "VASP 6.6.1, with our DFT code for the permittivities, and pydefect 0.10.1 for the correction", "known_error": "In 34 cases in oxides and halides, of which only three were free holes, it agreed with measurement on whether a carrier traps itself."}, "notes": ["The remaining notes are on the crystal's structure and ground state.", "The gap of a halide in r²SCAN is typically 25 to 35% too narrow, by our tests."], "caution": "Some of these results are doubtful; see the notes after them.", "structure": {"cell": {"a": 6.016, "b": 14.862, "c": 5.983}, "sites": [["La", "8j", 0.2154, 0.0838, 0], ["N", "4a", 0, 0, 0.25], ["Br", "8j", 0.2323, 0.3193, 0], ["F", "4b", 0.5, 0, 0.25]], "relaxed_in": "r²SCAN", "starting_structure": "a calculated one, made by putting other elements into a structure from the Materials Project or the Crystallography Open Database and relaxing it with the learned potential PET-OMat"}, "values": {"trapping_energy_eV": 0.0}, "ground_state": {"method": "r²SCAN", "program": "our DFT code", "energy_above_hull_meV_per_atom": 0, "magnetic_order": "none"}, "notes_on_the_results": {"notes": ["The supercell has 60 atoms, and its images lie 12.0 Å apart. In that cell, at one mean-value k-point, away from Γ, VASP relaxed two starting distortions with PBEsol, and then with r²SCAN the lowest that stayed localised and the likeliest that didn't. In r²SCAN, at that k-point, the undistorted cell's lowest empty orbital is 90% on La and 8% on Br, counting only what lies within spheres about the atoms, which would miss much of it if it is s-like.", "No self-trapped electron was found. Held on a single La (one with 6 Br, 2 F and 2 N neighbours), it costs 0.20 eV more than a free electron at the conduction-band bottom, and is on the verge of spreading out. So the trapping energy is given as 0. A large polaron, wider than the cell, isn't ruled out.", "A starting distortion around a single atom was calculated for La, and for no other element. Much of the conduction-band bottom lies on La, whose 4f levels r²SCAN puts too low, so the result is less certain than usual."]}, "run_times": {"this_property": ["Our DFT code, r²SCAN single point (12 atoms, 32 k-points): 9 s on 4 vCPUs (Intel Xeon).", "Our DFT code, r²SCAN DFPT Γ-point phonons, permittivity and Born charges with their ground state (12 atoms, 32 k-points, further k-points of its own for the field's response): 37 s on 16 vCPUs (Intel Xeon).", "pydefect, finite-size charge corrections, 4 runs: 2 to 4 s each on 4 vCPUs (AMD EPYC), summing to 11 s."]}}